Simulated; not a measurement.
{"formula": "Ni15RhGe4", "space_group": "P4/mmm", "property": "Bader charges", "method": {"name": "r²SCAN, with Bader's analysis of the density", "program": "our DFT code", "known_error": "In our tests on over 100 crystals, our DFT code's and VASP's mean charges of an element differed by 0.01 e in the median, and by about 0.3 e at most, in perchlorates, where our DFT code's match a calculation with all the electrons."}, "notes": ["Sites are numbered by element in the order of the structure's list, and are given only where an element's atoms differ by 0.05 e or more.", "A Bader charge is not an oxidation state: in a salt it's usually smaller, and in an alloy it also counts how the atoms share the space.", "Our own script averages the atoms' charges, and gives any maximum of the density on a bond between two like atoms of a non-metal or metalloid to those atoms.", "Electrons between the atoms, as in an electride, count as an atom's unless the density has a maximum there.", "The remaining notes are on the crystal's structure and ground state.", "r²SCAN can give a metal moments that are too large, or that the real one lacks, and can choose the wrong order."], "caution": "The crystal's structure or ground state is in some doubt; see the notes after the results.", "values": {"mean_charges_e": {"Ni": -0.03, "Rh": -0.29, "Ge": 0.2}, "charges_of_unlike_sites_e": {"Ni1": 0.11, "Ni2": -0.07, "Ni3": -0.06, "Ni4": -0.07, "Ni5": 0.02, "Ni6": -0.07}, "mean_basin_volumes_Å3": {"Ni": 10.6, "Rh": 14.2, "Ge": 12.4}}, "structure": {"cell": {"a": 3.549, "c": 17.701}, "sites": [["Ni", "1a", 0, 0, 0], ["Ni", "2e", 0, 0.5, 0.5], ["Ni", "2g", 0, 0, 0.2021], ["Ni", "2g", 0, 0, 0.4006], ["Ni", "4i", 0, 0.5, 0.102], ["Ni", "4i", 0, 0.5, 0.3012], ["Rh", "1c", 0.5, 0.5, 0], ["Ge", "2h", 0.5, 0.5, 0.2023], ["Ge", "2h", 0.5, 0.5, 0.4006]], "relaxed_in": "r²SCAN", "starting_structure": "a calculated one from the Alexandria database"}, "ground_state": {"method": "r²SCAN", "program": "our DFT code", "energy_above_hull_meV_per_atom": 38, "magnetic_order": "ferromagnetic", "kind_of_order_is_decided_in_this_method": false}, "notes_on_the_results": {"notes": ["The remaining notes are on the crystal's structure and ground state.", "The magnetic order is undecided, since the lowest states are too close to rank with confidence.", "The ground state leaves out spin–orbit coupling, which is strong on Rh, and can change or remove the moments, and with them the order and any gap."]}, "run_times": {"this_property": ["Our DFT code, r²SCAN single point with Bader charges (20 atoms, 968 k-points, spin-polarised): 5.7 min on 16 vCPUs (AMD EPYC)."]}}